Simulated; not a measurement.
{"formula": "Na2B4O7", "space_group": "P-1", "property": "refractive index and optical absorption", "method": {"name": "r²SCAN by independent particles, moved to HSE06's gap, without excitons, local fields, phonons or spin–orbit coupling", "program": "dft", "known_error": "In our tests on 54 crystals with direct gaps over 1.2 eV, it missed the refractive index measured below the gap by 3% on average, while Abbe numbers were about a quarter too high, and absorption near the edge was often only half the measured."}, "notes": ["The onsets share the error of HSE06's gap. In our tests on 19 crystals other than halides to which it gave over 6 eV, HSE06 missed the measured gap, mostly an edge of absorption, by 0.65 eV on average, and was usually too narrow.", "The remaining notes are on the crystal's structure and ground state.", "The gap in r²SCAN is typically 20 to 30% too narrow, by our tests."], "structure": {"cell": {"a": 6.704, "b": 9.591, "c": 13.264, "alpha": 104.31, "beta": 91.76, "gamma": 106.2}, "sites": [["Na", "2i", 0.0397, 0.3523, 0.3849], ["Na", "2i", 0.073, 0.3222, 0.876], ["Na", "2i", 0.1728, 0.8981, 0.5289], ["Na", "2i", 0.2117, 0.908, 0.0244], ["Na", "2i", 0.3663, 0.5959, 0.1985], ["Na", "2i", 0.4317, 0.6043, 0.7022], ["B", "2i", 0.0445, 0.6193, 0.3302], ["B", "2i", 0.0794, 0.6251, 0.8293], ["B", "2i", 0.1949, 0.2508, 0.0768], ["B", "2i", 0.2008, 0.8988, 0.3024], ["B", "2i", 0.2031, 0.0982, 0.2187], ["B", "2i", 0.2624, 0.2804, 0.5974], ["B", "2i", 0.2627, 0.8994, 0.7995], ["B", "2i", 0.2678, 0.1064, 0.7223], ["B", "2i", 0.3208, 0.1691, 0.4116], ["B", "2i", 0.3699, 0.1627, 0.9144], ["B", "2i", 0.3774, 0.6798, 0.4549], ["B", "2i", 0.4198, 0.6505, 0.9263], ["O", "2i", 0.0272, 0.3179, 0.0854], ["O", "2i", 0.0624, 0.4843, 0.2572], ["O", "2i", 0.1523, 0.7472, 0.2842], ["O", "2i", 0.158, 0.1254, 0.1278], ["O", "2i", 0.1634, 0.6396, 0.4343], ["O", "2i", 0.1664, 0.3866, 0.6541], ["O", "2i", 0.1734, 0.946, 0.2129], ["O", "2i", 0.1951, 0.2322, 0.4853], ["O", "2i", 0.195, 0.1862, 0.966], ["O", "2i", 0.2089, 0.7479, 0.7814], ["O", "2i", 0.2137, 0.9522, 0.7153], ["O", "2i", 0.2197, 0.139, 0.6332], ["O", "2i", 0.2328, 0.5613, 0.8707], ["O", "2i", 0.2746, 0.0024, 0.3954], ["O", "2i", 0.2762, 0.2044, 0.3113], ["O", "2i", 0.3602, 0.2084, 0.8139], ["O", "2i", 0.3664, 0.0008, 0.8898], ["O", "2i", 0.4037, 0.361, 0.1213], ["O", "2i", 0.4286, 0.7443, 0.0242], ["O", "2i", 0.454, 0.7617, 0.5557], ["O", "2i", 0.4952, 0.3575, 0.619]], "relaxed_in": "r²SCAN", "starting_structure": "a measured one from the Crystallography Open Database"}, "values": {"refractive_index_at_long_wavelengths": 1.54, "electronic_permittivity": 2.38, "refractive_index_at_589_nm": 1.55, "refractive_index_at_589_nm_by_polarisation": {"at 13° from a": 1.53, "at 23° from b": 1.55, "at 40° from c": 1.57}, "birefringence_at_long_wavelengths": 0.043, "birefringence_at_589_nm": 0.044, "abbe_number": 83, "onset_of_direct_absorption_at_1_per_μm_eV": 7.62, "onset_above_band_gap_eV": 0.82, "onset_of_direct_absorption_at_10_per_μm_eV": 8.31, "direct_absorption_at_589_nm_per_μm": 0, "efficiency_of_an_ideal_solar_cell_0.5_μm_thick_by_direct_absorption_percent": 0.0}, "measured": ["Measured on Na2B4O7 (amorphous): refractive index 1.5216 (at 486 nm, fused borax glass).", "Measured on Na2B4O7 (amorphous): refractive index 1.5147 (at 589 nm, fused borax glass)."], "ground_state": {"method": "r²SCAN", "program": "dft", "energy_above_hull_meV_per_atom": 0, "magnetic_order": "none"}, "notes_on_the_results": {"notes": ["Every transition is moved up by 1.20 eV, which makes the least direct gap 6.80 eV, as in HSE06. That is also its band gap.", "The transition across r²SCAN's least direct gap, at Γ, is forbidden or nearly so: its Kane energy 2|p|²/m is under 0.01 eV. The first transition at that point whose mean Kane energy is 1 eV or more lies 1.42 eV higher.", "Direct absorption that is under 1 per μm, but can still matter in a thick piece, begins at the least direct gap of 6.80 eV.", "Some polarisation reaches 1 per μm at 7.52 eV, and at 7.76 eV all of them do, a spread of 0.23 eV. The first polarisation lies at 30° from b and the last at 37° from a, 76° apart.", "Up to 14 eV, the mean ε₂, smoothed by 0.1 eV, has a peak of 1.8 at 11.4 eV.", "The remaining notes are on the crystal's structure and ground state.", "Another structure of this formula, a measured one (COD 1570775) in space group P-1 too but with its atoms arranged differently, lies 7 meV per atom above the crystal."]}, "run_times": {"this_property": ["HSE06 single point with band energies (78 atoms, 8 k-points, bands at 4 k-points): 39 s on 32 vCPUs (Intel Xeon).", "r²SCAN single point with independent-particle optics (78 atoms, 24 k-points, 12-point k-mesh for the optics, 417 bands, k·p interpolation between the k-points): 1.9 min on 16 vCPUs (Intel Xeon).", "r²SCAN single point with independent-particle optics (78 atoms, 24 k-points, 1 k-point for the optics, 137 empty bands): 83 s on 16 vCPUs (Intel Xeon).", "Together these used 73 vCPU-minutes."]}}